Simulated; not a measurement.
{"formula": "RbCdF3", "space_group": "Pm-3m", "property": "band gap under pressure", "method": {"name": "r²SCAN, from cells of slightly less and more volume with the shape and atoms relaxed, at 0 K", "program": "dft", "known_error": "In our tests of r²SCAN on nine mostly stiff crystals without moments, the gap's dE/d ln V was on average 1.0 eV from the measured one and its dE/dP 7 meV per GPa, though a soft crystal's error per GPa can be many times that."}, "notes": ["The remaining notes are on the crystal's structure and ground state.", "The gap of a halide in r²SCAN is typically 25 to 35% too narrow, by our tests."], "values": {"gap_slope_with_pressure_meV_per_GPa": 17.2, "gap_slope_with_log_volume_eV": -1.13, "least_direct_gap_slope_with_log_volume_eV": -7.0, "hydrostatic_bulk_modulus_GPa": 65.8}, "measured": ["Measured: bulk modulus 61.4 GPa (adiabatic).", "Measured: bulk modulus 61.4 GPa (perovskite (cubic), 298 K, adiabatic, ultrasonic pulse).", "Measured: bulk modulus 61.4 GPa (cubic perovskite, 298 K, adiabatic, from single-crystal elastic constants, ultrasonic pulse)."], "structure": {"cell": {"a": 4.415}, "sites": [["Rb", "1a", 0, 0, 0], ["Cd", "1b", 0.5, 0.5, 0.5], ["F", "3c", 0, 0.5, 0.5]], "relaxed_in": "r²SCAN", "starting_structure": "a calculated one from the Materials Project"}, "ground_state": {"method": "r²SCAN", "program": "dft", "energy_above_hull_meV_per_atom": 0, "band_gap_eV": 3.96, "magnetic_order": "none"}, "notes_on_the_results": {"notes": ["With 2% less and more volume (steps of 0.02 in ln V), and the shape and atoms relaxed, the pressure changes by +1.38 and −1.25 GPa, which is a bulk modulus of 65.8 GPa.", "The r²SCAN gap changes by +22 meV when squeezed and by −24 meV when stretched, so dE/d ln V is −1.13 eV and dE/dP is 17.2 meV per GPa.", "The least direct gap changes by +141 meV when squeezed and by −139 meV when stretched, so its dE/d ln V is −7.00 eV and its dE/dP is 106.4 meV per GPa."]}, "run_times": {"this_property": ["r²SCAN relaxation in a fixed cell, 3 runs (5 atoms, 500 k-points, 1 step): 4 to 6 s each on 4 vCPUs (AMD EPYC), summing to 15 s.", "r²SCAN single point with band energies, 3 runs (5 atoms, bands at 20 k-points): from 6 s (108 k-points) to 6 s (5×5×5 k-mesh) on 4 vCPUs (AMD EPYC), summing to 18 s.", "Together these used 2.2 vCPU-minutes."]}}